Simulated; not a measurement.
{"formula": "Ru(SO4)2", "space_group": "C2/m", "property": "Bader charges", "method": {"name": "r²SCAN+rVV10, with Bader's analysis of the density", "program": "our DFT code", "known_error": "In our tests on over 100 crystals, our DFT code's and VASP's mean charges of an element differed by 0.01 e in the median, and by about 0.3 e at most, in perchlorates, where our DFT code's match a calculation with all the electrons."}, "notes": ["Sites are numbered by element in the order of the structure's list, and are given only where an element's atoms differ by 0.05 e or more.", "A Bader charge is not an oxidation state: in a salt it's usually smaller, and in an alloy it also counts how the atoms share the space.", "Our own script averages the atoms' charges, and gives any maximum of the density on a bond between two like atoms of a non-metal or metalloid to those atoms.", "The remaining notes are on the crystal's structure and ground state.", "Without a U, the gap in r²SCAN+rVV10 of a compound with moments on an open d shell can be several times too narrow.", "r²SCAN+rVV10 can choose the wrong magnetic order, or give one to a crystal that really has none."], "caution": "The crystal's structure or ground state is in some doubt; see the notes after the results.", "values": {"mean_charges_e": {"Ru": 1.93, "S": 3.97, "O": -1.23}, "charges_of_unlike_sites_e": {"O1": -1.26, "O2": -1.3, "O3": -1.19}, "mean_basin_volumes_Å3": {"Ru": 11.9, "S": 3.7, "O": 14.8}}, "structure": {"cell": {"a": 9.357, "b": 6.588, "c": 4.616, "beta": 100.52}, "sites": [["Ru", "2a", 0, 0, 0], ["S", "4i", 0.1994, 0, 0.6599], ["O", "4i", 0.1654, 0, 0.3277], ["O", "4i", 0.352, 0, 0.7527], ["O", "8j", 0.1182, 0.1757, 0.773]], "relaxed_in": "r²SCAN+rVV10", "starting_structure": "a calculated one from the Alexandria database"}, "ground_state": {"method": "r²SCAN+rVV10", "program": "our DFT code", "energy_above_hull_meV_per_atom": 17, "magnetic_order": "antiferromagnetic"}, "notes_on_the_results": {"notes": ["The remaining notes are on the crystal's structure and ground state.", "The ground state leaves out spin–orbit coupling, which is strong on Ru, and can change or remove the moments, and with them the order and any gap."]}, "run_times": {"this_property": ["Our DFT code, r²SCAN+rVV10 single point with Bader charges (22 atoms, 144 k-points, spin-polarised): 33 s on 16 vCPUs (AMD EPYC)."]}}